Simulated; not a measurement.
{"formula": "La2Pd4InAs3", "space_group": "P-4m2", "property": "orbital make-up of the electronic states", "method": {"name": "r²SCAN, with Löwdin's projections of the states", "program": "our DFT code", "known_error": "In our tests on 61 crystals, our DFT code and VASP agreed within 0.05 eV on a centre and 1 point on a share nine times in ten, but another choice of orbitals often changes a share by 10 to 60% of itself, and typically moves a centre by 0.1 eV, or by 0.3 for an early metal's d and 0.7 for a metal's p."}, "notes": ["Our DFT code projects the states on free atoms' orbitals, made orthogonal by Löwdin's method, and our own script averages over energy, so counts and shares are approximate.", "A shell's centre is the mean energy of the middle 80% of its filled states, over all its element's atoms, and its marks are the means around their 10% and 90% points. Its count includes its share of the bonds, so a formally empty shell has one too.", "Energies are from the Fermi level, and states are counted down to −12 eV, or −17 for La 5d, In 5s, In 5p, As 4s and As 4p. A shell may have gaps between its marks, so its centre is a mean and needn't be a level. Weight in a distant band can pull a mark far out, and the centre too.", "Densities of states are of both spins, and are converged to about 5%, except beside narrow peaks and in dips. Those at the Fermi level are averaged over about 0.1 eV, so beside a steep edge they take in its tail.", "The rest of the states lies in shells that aren't named, such as most elements' outer s, or in no orbital, as between the atoms. Most metals' empty p shells aren't projected on, so their neighbours' counts and shares take in part of that weight.", "The d shell of La is wide enough to take in part of the neighbours' states, so its weight in the filled states and at the Fermi level can be too high.", "The f shell of La is empty in the free atom, so its count is mixed in from other states, and its weight in the filled states and at the Fermi level depends much on the projection.", "These states are calculated without spin–orbit coupling, which would split In 5p."], "values": {"filled_shells": {"La 5d": {"electrons_per_atom": 2.1, "centre_eV": -2.54, "lower_mark_eV": null, "upper_mark_eV": -0.4}, "La 4f": {"electrons_per_atom": 0.2, "centre_eV": -1.95, "lower_mark_eV": -4.9, "upper_mark_eV": -0.2}, "Pd 4d": {"electrons_per_atom": 9.3, "centre_eV": -3.33, "lower_mark_eV": -5.0, "upper_mark_eV": -1.6}, "In 5s": {"electrons_per_atom": 1.2, "centre_eV": -5.77, "lower_mark_eV": -8.2, "upper_mark_eV": -1.2}, "In 5p": {"electrons_per_atom": 1.9, "centre_eV": null, "lower_mark_eV": null, "upper_mark_eV": -0.5}, "As 4s": {"electrons_per_atom": 1.6, "centre_eV": -11.48, "lower_mark_eV": -12.0, "upper_mark_eV": -6.0}, "As 4p": {"electrons_per_atom": 3.6, "centre_eV": -3.66, "lower_mark_eV": -5.7, "upper_mark_eV": -0.7}}, "states_at_the_fermi_level_per_eV_per_atom": 0.37, "mean_states_per_eV_per_atom_in_ranges_from_the_fermi_level": {"−1.5 to 0 eV": 0.59, "−0.3 to 0 eV": 0.48, "0 to 0.3 eV": 0.41, "0 to 1.5 eV": 0.3}, "shares_at_the_fermi_level_percent": {"As 4p": 29, "Pd 4d": 28, "La 5d": 21, "In 5p": 8, "La 4f": 4, "In 5s": 2, "As 4s": 2, "the rest": 6}, "states_at_the_fermi_level_per_eV_per_atom_of_its_element": {"La 5d": 0.39, "La 4f": 0.082, "Pd 4d": 0.26, "In 5s": 0.077, "In 5p": 0.28, "As 4s": 0.023, "As 4p": 0.36}}, "structure": {"cell": {"a": 4.295, "c": 10.978}, "sites": [["La", "2g", 0, 0.5, 0.2311], ["Pd", "1a", 0, 0, 0], ["Pd", "1b", 0.5, 0.5, 0], ["Pd", "2g", 0, 0.5, 0.6459], ["In", "1c", 0.5, 0.5, 0.5], ["As", "1d", 0, 0, 0.5], ["As", "2g", 0, 0.5, 0.8693]], "relaxed_in": "r²SCAN", "starting_structure": "a calculated one from the Alexandria database"}, "ground_state": {"method": "r²SCAN", "program": "our DFT code", "energy_above_hull_meV_per_atom": 77, "magnetic_order": "none"}, "notes_on_the_results": {"notes": ["Part of In 5p lies far down, among the s bands, which pull its lower mark down to −9.6 eV, and can pull its centre too, which comes out at −3.34 eV, so neither is given as a value.", "Part of La 5d lies far down, among the s bands, which pull its lower mark down to −7.6 eV, so that isn't given as a value.", "Within 1.5 eV of the Fermi level the density of states, per eV and atom and averaged over about 0.1 eV, is highest (0.85) at −0.60 eV. It stays above half of that from −0.93 to −0.12 eV. Within 1.5 eV of the Fermi level it is lowest (0.12) at +1.30 eV."]}, "run_times": {"this_property": ["Our DFT code, r²SCAN single point with density of states (10 atoms, 256 k-points, 1,350-point k-mesh for the density of states): 39 s on 16 vCPUs (AMD EPYC)."]}}